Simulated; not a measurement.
{"formula": "KAg2GeF8", "space_group": "P-1", "property": "orbital make-up of the electronic states", "method": {"name": "r²SCAN, with Löwdin's projections of the states", "program": "our DFT code", "known_error": "In our tests on 61 crystals, our DFT code and VASP agreed within 0.05 eV on a centre and 1 point on a share nine times in ten, but another choice of orbitals often changes a share by 10 to 60% of itself, and typically moves a centre by 0.1 eV, or by 0.3 for an early metal's d and 0.7 for a metal's p."}, "notes": ["Our DFT code projects the states on free atoms' orbitals, made orthogonal by Löwdin's method, and our own script averages over energy, so counts and shares are approximate.", "A shell's centre is the mean energy of the middle 80% of its filled states, over all its element's atoms, and its marks are the means around their 10% and 90% points. Its count includes its share of the bonds, so a formally empty shell has one too.", "What a shell has below the lowest energy that is counted, as in the 2s bands of N, O and F, is left out, so its count can be short.", "Energies are from the valence-band top, and states are counted down to −12 eV, or −17 for K 3p and Ge 4s. A shell may have gaps between its marks, so its centre is a mean and needn't be a level. Weight in a distant band can pull a mark far out, and the centre too.", "The shares of the highest filled and the lowest empty state are means over any states that are degenerate with them. Those within 0.3 eV can differ, since a flatter band nearby can outweigh that state.", "The rest of the states lies in shells that aren't named, such as most elements' outer s, or in no orbital, as between the atoms. Most metals' empty p shells aren't projected on, so their neighbours' counts and shares take in part of that weight.", "The remaining notes are on the crystal's structure and ground state.", "r²SCAN can choose the wrong magnetic order, or give one to a crystal that really has none."], "caution": "The crystal's structure or ground state is in some doubt; see the notes after the results.", "values": {"filled_shells": {"K 3p": {"electrons_per_atom": 6.0, "centre_eV": -10.86, "lower_mark_eV": -11.0, "upper_mark_eV": -10.7}, "Ag 4d": {"electrons_per_atom": 9.6, "centre_eV": -1.66, "lower_mark_eV": -3.9, "upper_mark_eV": -0.6}, "Ge 4s": {"electrons_per_atom": 0.5, "centre_eV": -8.7, "lower_mark_eV": -8.8, "upper_mark_eV": -8.3}, "Ge 4p": {"electrons_per_atom": 0.7, "centre_eV": -5.96, "lower_mark_eV": -6.3, "upper_mark_eV": -4.3}, "F 2p": {"electrons_per_atom": 5.6, "centre_eV": -3.68, "lower_mark_eV": -5.9, "upper_mark_eV": -1.8}}, "shares_within_0.3_eV_of_the_valence_band_top_percent": {"Ag 4d": 60, "F 2p": 38, "the rest": 2}, "shares_within_0.3_eV_of_the_conduction_band_bottom_percent": {"Ag 4d": 61, "F 2p": 38, "the rest": 2}, "shares_of_the_highest_filled_state_percent": {"Ag 4d": 60, "F 2p": 38, "the rest": 2}, "shares_of_the_lowest_empty_state_percent": {"Ag 4d": 60, "F 2p": 37, "the rest": 2}}, "structure": {"cell": {"a": 4.656, "b": 5.2, "c": 7.311, "alpha": 86.8, "beta": 87.43, "gamma": 96.91}, "sites": [["K", "1a", 0, 0, 0], ["Ag", "2i", 0.4563, 0.497, 0.2451], ["Ge", "1b", 0, 0, 0.5], ["F", "2i", 0.1157, 0.7893, 0.6775], ["F", "2i", 0.1586, 0.8249, 0.3245], ["F", "2i", 0.3314, 0.2284, 0.5054], ["F", "2i", 0.5187, 0.2645, 1.0091]], "relaxed_in": "r²SCAN", "starting_structure": "a calculated one from the Alexandria database"}, "ground_state": {"method": "r²SCAN", "program": "our DFT code", "energy_above_hull_meV_per_atom": 65, "magnetic_order": "antiferromagnetic", "kind_of_order_is_decided_in_this_method": false}, "notes_on_the_results": {"notes": ["The highest energy at which K 3p holds most of the states is −10.70 eV, and the next band begins 1.85 eV above that.", "The remaining notes are on the crystal's structure and ground state.", "The crystal's relaxation moved far from the starting structure.", "The magnetic order is undecided, since the lowest states are too close to rank with confidence.", "The gap depends on the order: in r²SCAN and on the same k-points, another state, with a net moment of 1.0 μB per formula unit, has a gap that is 0.28 eV narrower.", "Where a spin is spread over several atoms, as here, the gap in r²SCAN was typically about half of HSE06's in our tests."]}, "run_times": {"this_property": ["Our DFT code, r²SCAN single point with density of states (24 atoms, 112 k-points, 588-point k-mesh for the density of states, spin-polarised): 2.1 min on 16 vCPUs (Intel Xeon)."]}}